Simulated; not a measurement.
{"material": "amorphous Zn₀.₇Al₀.₃O₁.₁₅ on GaN", "family": "amorphous insulators on GaN and silicon carbide", "design": {"channel": "GaN", "host": "Zn", "guest": "Al", "share": 0.3, "nitrogen": 0}, "what": "one periodic stack of amorphous Zn₀.₇Al₀.₃O₁.₁₅ and GaN(0001), with two interfaces", "formula": "Al20Ga120Zn46H18N120O85", "method": "Quenched from the melt with the learned potential PET-MAD, and partly relaxed in r²SCAN with the channel's inner planes held. The barriers use this stack's line-up, HSE06 edges for the channel, and dielectric-dependent PBE0 edges for the vibrating glass. The channel is two mirrored halves, whose backs are capped with hydrogen and face each other across a gap.", "check_against_measurements": {"summary": "Barriers for holes were compared with 18 photoemission values from three groups, mostly of simple oxides on GaN. A change of insulator within one group's values was 0.63 eV off, against 1.03 eV for predicting no change, but among the metal oxides alone it was hardly better than predicting no change. Barriers for electrons failed the same check (1.6 eV off, no better than no change), and oxynitrides, the interface's own dipole and the other properties are unchecked.", "properties": {"barrier for holes": {"bar": "missed, with an error in a change of 0.63 eV, where 0.5 was allowed and predicting no change gives 1.03", "least_change_taken_as_resolved": "0.65 eV"}}, "failed": {"barrier for electrons": "an error in a change of 1.63 eV, against a bar of 0.50 and 1.60 for predicting no change"}}, "known_limit": "Against 12 measured cases on GaN and SiC, ten of this method's conduction edges were within about 0.8 eV, as often high as low. MgO's was about 3 eV too low, and that of an oxide of Al and Ti 1.5 eV too high. So a change in the barrier for electrons between insulators was no better than predicting none.", "caveats": ["By our own rule, a cell is partly crystallised if its cations' strongest Bragg peak is over half a perfect crystal's. Glassy ones have 0.15 to 0.4 of it, and some lie between.", "The hybrid's gaps of these glasses can miss those of real films by about 2 eV either way. Silica's is 9.9 eV against a measured 8.9 (Afanas'ev and Stesmans, 2000), and MgO's barriers on GaN are 2.3 eV for holes and 0.1 for electrons, against a measured 1.2 and 2.8 (Supardan and colleagues, 2019)."], "against_photoemission": "This very pair wasn't compared. In the check's ZnO on GaN, the barrier for holes is 0.71 eV below one group's measured value. This design may miss by another amount.", "quench_ps": 14.4, "partly_crystallised": false, "strongest_bragg_peak_of_the_cations": 0.395, "barriers_ev": {"electrons": 0.036, "holes": 1.26}, "r2scan_gap_at_one_k_point_ev": 2.24, "largest_force_left_ev_angstrom": 0.112, "structure_from_learned_potential": {"lattice_angstrom": [[9.567, 5.524, 0.0], [-9.567, 5.524, 0.0], [0.0, 0.0, 48.721]], "sites_fractional": [["Ga", 0.9975, 0.5041, 0.5764], ["Ga", 0.1642, 0.8365, 0.5746], ["Ga", 0.9974, 0.0001, 0.5771], ["Ga", 0.1675, 0.3346, 0.5761], ["Ga", 0.336, 0.6716, 0.575], ["Ga", 0.3329, 0.1679, 0.5761], ["Ga", 0.5008, 0.5025, 0.5742], ["Ga", 0.6664, 0.8346, 0.5755], ["Ga", 0.4973, 0.0039, 0.5763], ["Ga", 0.6628, 0.3385, 0.5753], ["Ga", 0.833, 0.6685, 0.5751], ["Ga", 0.8292, 0.1686, 0.5771], ["N", 0.1661, 0.6685, 0.5629], ["N", 0.3311, 0.0018, 0.5623], ["N", 0.1645, 0.1662, 0.5635], ["N", 0.3323, 0.5012, 0.5625], ["N", 0.5017, 0.8393, 0.5625], ["N", 0.4954, 0.3334, 0.5619], ["N", 0.6674, 0.6687, 0.5618], ["N", 0.8334, 0.0042, 0.5635], ["N", 0.6655, 0.1711, 0.5632], ["N", 0.8325, 0.502, 0.5621], ["N", 0.9964, 0.8361, 0.5622], ["N", 0.9991, 0.3358, 0.5641], ["Ga", 0.1664, 0.6666, 0.5227], ["Ga", 0.3334, 0.0005, 0.5225], ["Ga", 0.1664, 0.1662, 0.5231], ["Ga", 0.333, 0.4999, 0.5225], ["Ga", 0.5005, 0.8345, 0.5226], ["Ga", 0.4993, 0.333, 0.5222], ["Ga", 0.6671, 0.6671, 0.5222], ["Ga", 0.8337, 0.0008, 0.5231], ["Ga", 0.6667, 0.1671, 0.523], ["Ga", 0.8334, 0.5002, 0.5224], ["Ga", 0.9992, 0.8339, 0.5224], ["Ga", 0.9997, 0.3336, 0.5233], ["N", 0.0, 0.5, 0.5094], ["N", 0.1667, 0.8333, 0.5094], ["N", 0.0, 0.0, 0.5094], ["N", 0.1667, 0.3333, 0.5094], ["N", 0.3333, 0.6667, 0.5094], ["N", 0.3333, 0.1667, 0.5094], ["N", 0.5, 0.5, 0.5094], ["N", 0.6667, 0.8333, 0.5094], ["N", 0.5, 0.0, 0.5094], ["N", 0.6667, 0.3333, 0.5094], ["N", 0.8333, 0.6667, 0.5094], ["N", 0.8333, 0.1667, 0.5094], ["Ga", 0.0, 0.5, 0.4693], ["Ga", 0.1667, 0.8333, 0.4693], ["Ga", 0.0, 0.0, 0.4693], ["Ga", 0.1667, 0.3333, 0.4693], ["Ga", 0.3333, 0.6667, 0.4693], ["Ga", 0.3333, 0.1667, 0.4693], ["Ga", 0.5, 0.5, 0.4693], ["Ga", 0.6667, 0.8333, 0.4693], ["Ga", 0.5, 0.0, 0.4693], ["Ga", 0.6667, 0.3333, 0.4693], ["Ga", 0.8333, 0.6667, 0.4693], ["Ga", 0.8333, 0.1667, 0.4693], ["N", 0.1667, 0.6667, 0.4561], ["N", 0.3333, 1.0, 0.4561], ["N", 0.1667, 0.1667, 0.4561], ["N", 0.3333, 0.5, 0.4561], ["N", 0.5, 0.8333, 0.4561], ["N", 0.5, 0.3333, 0.4561], ["N", 0.6667, 0.6667, 0.4561], ["N", 0.8333, 1.0, 0.4561], ["N", 0.6667, 0.1667, 0.4561], ["N", 0.8333, 0.5, 0.4561], ["N", 0.0, 0.8333, 0.4561], ["N", 1.0, 0.3333, 0.4561], ["Ga", 0.1667, 0.6667, 0.416], ["Ga", 0.3333, 1.0, 0.416], ["Ga", 0.1667, 0.1667, 0.416], ["Ga", 0.3333, 0.5, 0.416], ["Ga", 0.5, 0.8333, 0.416], ["Ga", 0.5, 0.3333, 0.416], ["Ga", 0.6667, 0.6667, 0.416], ["Ga", 0.8333, 1.0, 0.416], ["Ga", 0.6667, 0.1667, 0.416], ["Ga", 0.8333, 0.5, 0.416], ["Ga", 0.0, 0.8333, 0.416], ["Ga", 1.0, 0.3333, 0.416], ["N", 0.0, 0.5, 0.4028], ["N", 0.1667, 0.8333, 0.4028], ["N", 0.0, 0.0, 0.4028], ["N", 0.1667, 0.3333, 0.4028], ["N", 0.3333, 0.6667, 0.4028], ["N", 0.3333, 0.1667, 0.4028], ["N", 0.5, 0.5, 0.4028], ["N", 0.6667, 0.8333, 0.4028], ["N", 0.5, 0.0, 0.4028], ["N", 0.6667, 0.3333, 0.4028], ["N", 0.8333, 0.6667, 0.4028], ["N", 0.8333, 0.1667, 0.4028], ["Ga", 0.0, 0.5, 0.3627], ["Ga", 0.1667, 0.8333, 0.3627], ["Ga", 0.0, 0.0, 0.3627], ["Ga", 0.1667, 0.3333, 0.3627], ["Ga", 0.3333, 0.6667, 0.3627], ["Ga", 0.3333, 0.1667, 0.3627], ["Ga", 0.5, 0.5, 0.3627], ["Ga", 0.6667, 0.8333, 0.3627], ["Ga", 0.5, 0.0, 0.3627], ["Ga", 0.6667, 0.3333, 0.3627], ["Ga", 0.8333, 0.6667, 0.3627], ["Ga", 0.8333, 0.1667, 0.3627], ["N", 0.1667, 0.6667, 0.3495], ["N", 0.3333, 1.0, 0.3495], ["N", 0.1667, 0.1667, 0.3495], ["N", 0.3333, 0.5, 0.3495], ["N", 0.5, 0.8333, 0.3495], ["N", 0.5, 0.3333, 0.3495], ["N", 0.6667, 0.6667, 0.3495], ["N", 0.8333, 1.0, 0.3495], ["N", 0.6667, 0.1667, 0.3495], ["N", 0.8333, 0.5, 0.3495], ["N", 0.0, 0.8333, 0.3495], ["N", 1.0, 0.3333, 0.3495], ["H", 0.3333, 1.0, 0.3286], ["H", 0.1667, 0.1667, 0.3286], ["H", 0.3333, 0.5, 0.3286], ["H", 0.5, 0.8333, 0.3286], ["H", 0.6667, 0.6667, 0.3286], ["H", 0.6667, 0.1667, 0.3286], ["H", 0.8333, 0.5, 0.3286], ["H", 0.0, 0.8333, 0.3286], ["H", 1.0, 0.3333, 0.3286], ["Ga", 0.9952, 0.493, 0.9996], ["Ga", 0.1675, 0.8305, 0.9987], ["Ga", 0.9968, 0.9968, 0.0024], ["Ga", 0.1648, 0.3276, 0.0026], ["Ga", 0.3254, 0.6606, 0.0012], ["Ga", 0.3353, 0.1645, 0.0018], ["Ga", 0.5023, 0.4977, 0.9998], ["Ga", 0.6644, 0.8257, 0.9989], ["Ga", 0.5013, 0.9969, 0.9971], ["Ga", 0.6685, 0.3328, 0.0001], ["Ga", 0.8349, 0.66, 0.9992], ["Ga", 0.831, 0.1574, 0.0004], ["N", 0.16, 0.662, 0.0134], ["N", 0.3353, 0.9956, 0.0123], ["N", 0.1662, 0.162, 0.0147], ["N", 0.3334, 0.4966, 0.0134], ["N", 0.4974, 0.8283, 0.0118], ["N", 0.5021, 0.3318, 0.0136], ["N", 0.6691, 0.6633, 0.0127], ["N", 0.8279, 0.9918, 0.0141], ["N", 0.6658, 0.1632, 0.0123], ["N", 0.8325, 0.4955, 0.014], ["N", 0.0008, 0.8304, 0.0124], ["N", 0.9971, 0.3269, 0.0134], ["Ga", 0.1653, 0.6661, 0.0532], ["Ga", 0.3339, 0.9987, 0.0527], ["Ga", 0.1668, 0.1661, 0.0542], ["Ga", 0.3341, 0.5, 0.0534], ["Ga", 0.5003, 0.8335, 0.0525], ["Ga", 0.5009, 0.3337, 0.0534], ["Ga", 0.6675, 0.6666, 0.0528], ["Ga", 0.8322, 0.9989, 0.0537], ["Ga", 0.6661, 0.1661, 0.0527], ["Ga", 0.8333, 0.4995, 0.0534], ["Ga", 0.0003, 0.8322, 0.0529], ["Ga", 0.9992, 0.3328, 0.0534], ["N", 0.0, 0.5, 0.0664], ["N", 0.1667, 0.8333, 0.0664], ["N", 0.0, 0.0, 0.0664], ["N", 0.1667, 0.3333, 0.0664], ["N", 0.3333, 0.6667, 0.0664], ["N", 0.3333, 0.1667, 0.0664], ["N", 0.5, 0.5, 0.0664], ["N", 0.6667, 0.8333, 0.0664], ["N", 0.5, 0.0, 0.0664], ["N", 0.6667, 0.3333, 0.0664], ["N", 0.8333, 0.6667, 0.0664], ["N", 0.8333, 0.1667, 0.0664], ["Ga", 0.0, 0.5, 0.1066], ["Ga", 0.1667, 0.8333, 0.1066], ["Ga", 0.0, 0.0, 0.1066], ["Ga", 0.1667, 0.3333, 0.1066], ["Ga", 0.3333, 0.6667, 0.1066], ["Ga", 0.3333, 0.1667, 0.1066], ["Ga", 0.5, 0.5, 0.1066], ["Ga", 0.6667, 0.8333, 0.1066], ["Ga", 0.5, 0.0, 0.1066], ["Ga", 0.6667, 0.3333, 0.1066], ["Ga", 0.8333, 0.6667, 0.1066], ["Ga", 0.8333, 0.1667, 0.1066], ["N", 0.1667, 0.6667, 0.1198], ["N", 0.3333, 1.0, 0.1198], ["N", 0.1667, 0.1667, 0.1198], ["N", 0.3333, 0.5, 0.1198], ["N", 0.5, 0.8333, 0.1198], ["N", 0.5, 0.3333, 0.1198], ["N", 0.6667, 0.6667, 0.1198], ["N", 0.8333, 1.0, 0.1198], ["N", 0.6667, 0.1667, 0.1198], ["N", 0.8333, 0.5, 0.1198], ["N", 0.0, 0.8333, 0.1198], ["N", 1.0, 0.3333, 0.1198], ["Ga", 0.1667, 0.6667, 0.1599], ["Ga", 0.3333, 1.0, 0.1599], ["Ga", 0.1667, 0.1667, 0.1599], ["Ga", 0.3333, 0.5, 0.1599], ["Ga", 0.5, 0.8333, 0.1599], ["Ga", 0.5, 0.3333, 0.1599], ["Ga", 0.6667, 0.6667, 0.1599], ["Ga", 0.8333, 1.0, 0.1599], ["Ga", 0.6667, 0.1667, 0.1599], ["Ga", 0.8333, 0.5, 0.1599], ["Ga", 0.0, 0.8333, 0.1599], ["Ga", 1.0, 0.3333, 0.1599], ["N", 0.0, 0.5, 0.1731], ["N", 0.1667, 0.8333, 0.1731], ["N", 0.0, 0.0, 0.1731], ["N", 0.1667, 0.3333, 0.1731], ["N", 0.3333, 0.6667, 0.1731], ["N", 0.3333, 0.1667, 0.1731], ["N", 0.5, 0.5, 0.1731], ["N", 0.6667, 0.8333, 0.1731], ["N", 0.5, 0.0, 0.1731], ["N", 0.6667, 0.3333, 0.1731], ["N", 0.8333, 0.6667, 0.1731], ["N", 0.8333, 0.1667, 0.1731], ["Ga", 0.0, 0.5, 0.2132], ["Ga", 0.1667, 0.8333, 0.2132], ["Ga", 0.0, 0.0, 0.2132], ["Ga", 0.1667, 0.3333, 0.2132], ["Ga", 0.3333, 0.6667, 0.2132], ["Ga", 0.3333, 0.1667, 0.2132], ["Ga", 0.5, 0.5, 0.2132], ["Ga", 0.6667, 0.8333, 0.2132], ["Ga", 0.5, 0.0, 0.2132], ["Ga", 0.6667, 0.3333, 0.2132], ["Ga", 0.8333, 0.6667, 0.2132], ["Ga", 0.8333, 0.1667, 0.2132], ["N", 0.1667, 0.6667, 0.2264], ["N", 0.3333, 1.0, 0.2264], ["N", 0.1667, 0.1667, 0.2264], ["N", 0.3333, 0.5, 0.2264], ["N", 0.5, 0.8333, 0.2264], ["N", 0.5, 0.3333, 0.2264], ["N", 0.6667, 0.6667, 0.2264], ["N", 0.8333, 1.0, 0.2264], ["N", 0.6667, 0.1667, 0.2264], ["N", 0.8333, 0.5, 0.2264], ["N", 0.0, 0.8333, 0.2264], ["N", 1.0, 0.3333, 0.2264], ["H", 0.3333, 1.0, 0.2473], ["H", 0.1667, 0.1667, 0.2473], ["H", 0.3333, 0.5, 0.2473], ["H", 0.5, 0.8333, 0.2473], ["H", 0.6667, 0.6667, 0.2473], ["H", 0.6667, 0.1667, 0.2473], ["H", 0.8333, 0.5, 0.2473], ["H", 0.0, 0.8333, 0.2473], ["H", 1.0, 0.3333, 0.2473], ["O", 0.5216, 0.8305, 0.6534], ["Zn", 0.6446, 0.0146, 0.6381], ["O", 0.3491, 0.7394, 0.9167], ["O", 0.6002, 0.8537, 0.8575], ["Zn", 0.9937, 0.1739, 0.6298], ["Zn", 0.5317, 0.8614, 0.9366], ["Zn", 0.6916, 0.5711, 0.7446], ["O", 0.8088, 0.3277, 0.9194], ["O", 0.9851, 0.3323, 0.7154], ["Al", 0.8869, 0.4146, 0.7222], ["O", 0.2466, 0.3604, 0.6964], ["O", 0.1596, 0.3113, 0.9637], ["O", 0.8149, 0.8829, 0.6757], ["Zn", 0.639, 0.0316, 0.7659], ["O", 0.6546, 0.362, 0.6126], ["O", 0.6463, 0.646, 0.6526], ["Zn", 0.1733, 0.8905, 0.6824], ["O", 0.193, 0.8297, 0.7817], ["Zn", 0.4995, 0.5696, 0.7943], ["O", 0.472, 0.0474, 0.7607], ["Zn", 0.8878, 0.1513, 0.7978], ["O", 0.7506, 0.1471, 0.8712], ["Zn", 0.1569, 0.3841, 0.8577], ["Zn", 0.5089, 0.3072, 0.7931], ["O", 0.1707, 0.3588, 0.7576], ["Zn", 0.7031, 0.6833, 0.9281], ["O", 0.3353, 0.5886, 0.8637], ["Zn", 0.3959, 0.3122, 0.8403], ["Zn", 0.1884, 0.511, 0.6301], ["Zn", 0.6279, 0.3101, 0.6804], ["Zn", 0.8278, 0.8314, 0.6345], ["O", 0.6651, 0.8194, 0.6128], ["Al", 0.0728, 0.3202, 0.6864], ["O", 0.0049, 0.414, 0.872], ["O", 0.5156, 0.662, 0.7027], ["Al", 0.7297, 0.9781, 0.8792], ["Al", 0.8822, 0.2753, 0.8931], ["O", 0.9298, 0.9994, 0.7978], ["O", 0.8533, 0.6397, 0.9623], ["Zn", 0.3593, 0.3567, 0.6333], ["O", 0.3276, 0.9905, 0.6561], ["O", 0.9903, 0.5189, 0.6149], ["O", 0.6712, 0.3417, 0.9615], ["O", 0.756, 0.6427, 0.7061], ["O", 0.0625, 0.4294, 0.6619], ["Al", 0.2972, 0.2965, 0.8997], ["O", 0.5598, 0.6627, 0.9012], ["O", 0.2368, 0.5938, 0.7024], ["O", 0.4604, 0.3177, 0.9072], ["Zn", 0.2745, 0.6976, 0.8436], ["O", 0.0446, 0.2538, 0.8247], ["Zn", 0.5009, 0.3328, 0.9457], ["O", 0.4023, 0.8424, 0.8174], ["Zn", 0.0001, 0.8935, 0.7361], ["O", 0.7071, 0.322, 0.716], ["O", 0.6782, 0.8299, 0.9607], ["O", 0.9757, 0.1638, 0.6695], ["Zn", 0.9992, 0.7968, 0.9409], ["O", 0.666, 0.8826, 0.7548], ["Zn", 0.3577, 0.8395, 0.6401], ["Zn", 0.5586, 0.6545, 0.8584], ["O", 0.7538, 0.5442, 0.9154], ["Zn", 0.9896, 0.3092, 0.9459], ["Zn", 0.1693, 0.0062, 0.6332], ["Al", 0.2083, 0.7036, 0.9412], ["O", 0.4544, 0.2825, 0.6606], ["O", 0.8243, 0.172, 0.616], ["Al", 0.4641, 0.1428, 0.6378], ["O", 0.1379, 0.8354, 0.6117], ["Zn", 0.3062, 0.2116, 0.6896], ["Zn", 0.3618, 0.9916, 0.801], ["O", 0.6522, 0.3935, 0.7672], ["O", 0.5229, 0.0049, 0.9592], ["Zn", 0.0481, 0.6113, 0.8849], ["Zn", 0.9819, 0.1971, 0.7431], ["Al", 0.3543, 0.5447, 0.6881], ["O", 0.1456, 0.858, 0.7219], ["Zn", 0.2684, 0.7013, 0.7892], ["Zn", 0.8144, 0.37, 0.7783], ["O", 0.8377, 0.661, 0.6139], ["O", 0.352, 0.6725, 0.6125], ["Al", 0.6755, 0.7202, 0.686], ["Zn", 0.1893, 0.3719, 0.7981], ["Zn", 0.3404, 0.3672, 0.7428], ["Zn", 0.5409, 0.2276, 0.7399], ["O", 0.375, 0.381, 0.8025], ["O", 0.6804, 0.0466, 0.8102], ["Al", 0.6734, 0.521, 0.6304], ["Zn", 0.0036, 0.047, 0.8994], ["O", 0.1786, 0.1423, 0.9173], ["Zn", 0.619, 0.4641, 0.8879], ["Al", 0.5755, 0.8744, 0.8225], ["Zn", 0.9785, 0.0554, 0.8349], ["Al", 0.8266, 0.9775, 0.9438], ["O", 0.5076, 0.5501, 0.7544], ["O", 0.1656, 0.7009, 0.6535], ["O", 0.888, 0.9851, 0.8682], ["O", 0.1341, 0.0465, 0.6747], ["O", 0.8888, 0.872, 0.9237], ["Zn", 0.1715, 0.5246, 0.741], ["Zn", 0.5058, 0.7233, 0.7404], ["Al", 0.11, 0.5836, 0.6801], ["O", 0.5636, 0.4857, 0.8523], ["Zn", 0.328, 0.4898, 0.9508], ["O", 0.7606, 0.4809, 0.6585], ["Zn", 0.7766, 0.8438, 0.7806], ["O", 0.1717, 0.3308, 0.6148], ["Zn", 0.7251, 0.2011, 0.8358], ["O", 0.3282, 0.7121, 0.7519], ["O", 0.8276, 0.1316, 0.9622], ["Al", 0.9712, 0.0237, 0.6865], ["O", 0.7069, 0.9698, 0.9153], ["O", 0.3675, 0.533, 0.6527], ["O", 0.5185, 0.5135, 0.6122], ["O", 0.6337, 0.1807, 0.6537], ["O", 0.9663, 0.4586, 0.9624], ["O", 0.9672, 0.5114, 0.7536], ["O", 0.3868, 0.242, 0.7261], ["O", 0.3257, 0.1815, 0.9646], ["O", 0.8314, 0.2061, 0.7644], ["Zn", 0.6806, 0.1742, 0.9447], ["Al", 0.0185, 0.686, 0.6304], ["Zn", 0.0001, 0.4937, 0.8316], ["O", 0.179, 0.5374, 0.8112], ["O", 0.0477, 0.642, 0.9218], ["O", 0.1722, 0.8208, 0.9605], ["O", 0.9618, 0.5578, 0.6986], ["Zn", 0.0143, 0.6992, 0.7666], ["O", 0.0945, 0.6767, 0.8495], ["Al", 0.5114, 0.6851, 0.6332], ["O", 0.8654, 0.7416, 0.7605], ["O", 0.9857, 0.0472, 0.7228], ["Al", 0.8584, 0.616, 0.6821], ["O", 0.2838, 0.6308, 0.9641], ["O", 0.9942, 0.001, 0.6164], ["Al", 0.1664, 0.1578, 0.9525], ["O", 0.4879, 0.0185, 0.6136], ["O", 0.244, 0.2718, 0.8652], ["Zn", 0.8015, 0.3346, 0.6319], ["O", 0.6098, 0.7464, 0.8083], ["O", 0.4291, 0.1668, 0.8195], ["O", 0.2857, 0.4443, 0.9123], ["Zn", 0.2999, 0.8838, 0.745], ["Al", 0.3824, 0.6161, 0.899], ["O", 0.9722, 0.7543, 0.6608], ["O", 0.4984, 0.4984, 0.9619], ["O", 0.9682, 0.204, 0.9119], ["O", 0.3381, 0.1708, 0.6146], ["O", 0.8216, 0.3712, 0.8172], ["Al", 0.8364, 0.4852, 0.9408], ["O", 0.0017, 0.0236, 0.9645]]}, "structure_after_r2scan": {"lattice_angstrom": [[9.567, 5.524, 0.0], [-9.567, 5.524, 0.0], [0.0, 0.0, 48.721]], "sites_fractional": [["Ga", 0.9983, 0.5049, 0.5765], ["Ga", 0.1648, 0.8373, 0.5746], ["Ga", 0.9979, 0.0008, 0.5771], ["Ga", 0.1682, 0.3351, 0.5762], ["Ga", 0.3369, 0.6723, 0.5749], ["Ga", 0.3337, 0.1686, 0.5762], ["Ga", 0.5017, 0.5032, 0.5743], ["Ga", 0.6672, 0.835, 0.5755], ["Ga", 0.498, 0.0046, 0.5763], ["Ga", 0.6636, 0.3392, 0.5752], ["Ga", 0.8335, 0.6689, 0.575], ["Ga", 0.8297, 0.1692, 0.5771], ["N", 0.1669, 0.6694, 0.5629], ["N", 0.3318, 0.0026, 0.5623], ["N", 0.1653, 0.1669, 0.5635], ["N", 0.3332, 0.5019, 0.5626], ["N", 0.5026, 0.8402, 0.5626], ["N", 0.4963, 0.3342, 0.5619], ["N", 0.6681, 0.6691, 0.5617], ["N", 0.8339, 0.0049, 0.5635], ["N", 0.6662, 0.1718, 0.5632], ["N", 0.8334, 0.5027, 0.562], ["N", 0.997, 0.8368, 0.5622], ["N", 0.9998, 0.3366, 0.5642], ["Ga", 0.1665, 0.6668, 0.5228], ["Ga", 0.3335, 0.0006, 0.5226], ["Ga", 0.1665, 0.1663, 0.5231], ["Ga", 0.3332, 0.4999, 0.5226], ["Ga", 0.5007, 0.8347, 0.5227], ["Ga", 0.4994, 0.3331, 0.5223], ["Ga", 0.6672, 0.6671, 0.5222], ["Ga", 0.8338, 0.0009, 0.5231], ["Ga", 0.6668, 0.1672, 0.523], ["Ga", 0.8335, 0.5004, 0.5224], ["Ga", 0.9992, 0.834, 0.5225], ["Ga", 0.9998, 0.3338, 0.5234], ["N", 0.0, 0.5, 0.5094], ["N", 0.1667, 0.8333, 0.5094], ["N", 0.0, 0.0, 0.5094], ["N", 0.1667, 0.3333, 0.5094], ["N", 0.3333, 0.6667, 0.5094], ["N", 0.3333, 0.1667, 0.5094], ["N", 0.5, 0.5, 0.5094], ["N", 0.6667, 0.8333, 0.5094], ["N", 0.5, 0.0, 0.5094], ["N", 0.6667, 0.3333, 0.5094], ["N", 0.8333, 0.6667, 0.5094], ["N", 0.8333, 0.1667, 0.5094], ["Ga", 0.0, 0.5, 0.4693], ["Ga", 0.1667, 0.8333, 0.4693], ["Ga", 0.0, 0.0, 0.4693], ["Ga", 0.1667, 0.3333, 0.4693], ["Ga", 0.3333, 0.6667, 0.4693], ["Ga", 0.3333, 0.1667, 0.4693], ["Ga", 0.5, 0.5, 0.4693], ["Ga", 0.6667, 0.8333, 0.4693], ["Ga", 0.5, 0.0, 0.4693], ["Ga", 0.6667, 0.3333, 0.4693], ["Ga", 0.8333, 0.6667, 0.4693], ["Ga", 0.8333, 0.1667, 0.4693], ["N", 0.1667, 0.6667, 0.4561], ["N", 0.3333, 1.0, 0.4561], ["N", 0.1667, 0.1667, 0.4561], ["N", 0.3333, 0.5, 0.4561], ["N", 0.5, 0.8333, 0.4561], ["N", 0.5, 0.3333, 0.4561], ["N", 0.6667, 0.6667, 0.4561], ["N", 0.8333, 1.0, 0.4561], ["N", 0.6667, 0.1667, 0.4561], ["N", 0.8333, 0.5, 0.4561], ["N", 0.0, 0.8333, 0.4561], ["N", 1.0, 0.3333, 0.4561], ["Ga", 0.1667, 0.6667, 0.416], ["Ga", 0.3333, 1.0, 0.416], ["Ga", 0.1667, 0.1667, 0.416], ["Ga", 0.3333, 0.5, 0.416], ["Ga", 0.5, 0.8333, 0.416], ["Ga", 0.5, 0.3333, 0.416], ["Ga", 0.6667, 0.6667, 0.416], ["Ga", 0.8333, 1.0, 0.416], ["Ga", 0.6667, 0.1667, 0.416], ["Ga", 0.8333, 0.5, 0.416], ["Ga", 0.0, 0.8333, 0.416], ["Ga", 1.0, 0.3333, 0.416], ["N", 0.0, 0.5, 0.4028], ["N", 0.1667, 0.8333, 0.4028], ["N", 0.0, 0.0, 0.4028], ["N", 0.1667, 0.3333, 0.4028], ["N", 0.3333, 0.6667, 0.4028], ["N", 0.3333, 0.1667, 0.4028], ["N", 0.5, 0.5, 0.4028], ["N", 0.6667, 0.8333, 0.4028], ["N", 0.5, 0.0, 0.4028], ["N", 0.6667, 0.3333, 0.4028], ["N", 0.8333, 0.6667, 0.4028], ["N", 0.8333, 0.1667, 0.4028], ["Ga", 0.0, 0.5, 0.3627], ["Ga", 0.1667, 0.8333, 0.3627], ["Ga", 0.0, 0.0, 0.3627], ["Ga", 0.1667, 0.3333, 0.3627], ["Ga", 0.3333, 0.6667, 0.3627], ["Ga", 0.3333, 0.1667, 0.3627], ["Ga", 0.5, 0.5, 0.3627], ["Ga", 0.6667, 0.8333, 0.3627], ["Ga", 0.5, 0.0, 0.3627], ["Ga", 0.6667, 0.3333, 0.3627], ["Ga", 0.8333, 0.6667, 0.3627], ["Ga", 0.8333, 0.1667, 0.3627], ["N", 0.1667, 0.6667, 0.3495], ["N", 0.3333, 1.0, 0.3495], ["N", 0.1667, 0.1667, 0.3495], ["N", 0.3333, 0.5, 0.3495], ["N", 0.5, 0.8333, 0.3495], ["N", 0.5, 0.3333, 0.3495], ["N", 0.6667, 0.6667, 0.3495], ["N", 0.8333, 1.0, 0.3495], ["N", 0.6667, 0.1667, 0.3495], ["N", 0.8333, 0.5, 0.3495], ["N", 0.0, 0.8333, 0.3495], ["N", 1.0, 0.3333, 0.3495], ["H", 0.3333, 1.0, 0.3286], ["H", 0.1667, 0.1667, 0.3286], ["H", 0.3333, 0.5, 0.3286], ["H", 0.5, 0.8333, 0.3286], ["H", 0.6667, 0.6667, 0.3286], ["H", 0.6667, 0.1667, 0.3286], ["H", 0.8333, 0.5, 0.3286], ["H", 0.0, 0.8333, 0.3286], ["H", 1.0, 0.3333, 0.3286], ["Ga", 0.0018, 0.4966, 0.9993], ["Ga", 0.1657, 0.83, 0.9988], ["Ga", 0.0035, 0.9959, 0.0032], ["Ga", 0.1647, 0.3269, 0.0025], ["Ga", 0.3299, 0.6654, 0.0007], ["Ga", 0.3382, 0.1673, 0.0013], ["Ga", 0.5028, 0.4998, 0.0002], ["Ga", 0.6647, 0.8278, 0.9992], ["Ga", 0.5005, 0.9978, 0.9968], ["Ga", 0.6702, 0.3344, 0.0001], ["Ga", 0.8359, 0.6606, 0.0004], ["Ga", 0.8313, 0.1573, 0.9997], ["N", 0.1641, 0.6636, 0.0136], ["N", 0.3349, 0.9971, 0.0119], ["N", 0.1702, 0.1652, 0.0151], ["N", 0.3331, 0.4979, 0.013], ["N", 0.4997, 0.832, 0.0122], ["N", 0.5046, 0.3347, 0.0136], ["N", 0.6694, 0.6651, 0.0129], ["N", 0.8325, 0.9937, 0.0132], ["N", 0.6667, 0.1636, 0.0119], ["N", 0.8369, 0.4956, 0.0137], ["N", 0.0006, 0.8276, 0.014], ["N", 0.9968, 0.3272, 0.0128], ["Ga", 0.1658, 0.6664, 0.0532], ["Ga", 0.3337, 0.9989, 0.0525], ["Ga", 0.1676, 0.1667, 0.0543], ["Ga", 0.3338, 0.5002, 0.0533], ["Ga", 0.5001, 0.8339, 0.0526], ["Ga", 0.5009, 0.3339, 0.0534], ["Ga", 0.6675, 0.667, 0.053], ["Ga", 0.8327, 0.9991, 0.0533], ["Ga", 0.6661, 0.1659, 0.0525], ["Ga", 0.834, 0.4995, 0.0533], ["Ga", 0.0004, 0.8319, 0.0535], ["Ga", 0.9989, 0.3328, 0.0532], ["N", 0.0, 0.5, 0.0664], ["N", 0.1667, 0.8333, 0.0664], ["N", 0.0, 0.0, 0.0664], ["N", 0.1667, 0.3333, 0.0664], ["N", 0.3333, 0.6667, 0.0664], ["N", 0.3333, 0.1667, 0.0664], ["N", 0.5, 0.5, 0.0664], ["N", 0.6667, 0.8333, 0.0664], ["N", 0.5, 0.0, 0.0664], ["N", 0.6667, 0.3333, 0.0664], ["N", 0.8333, 0.6667, 0.0664], ["N", 0.8333, 0.1667, 0.0664], ["Ga", 0.0, 0.5, 0.1066], ["Ga", 0.1667, 0.8333, 0.1066], ["Ga", 0.0, 0.0, 0.1066], ["Ga", 0.1667, 0.3333, 0.1066], ["Ga", 0.3333, 0.6667, 0.1066], ["Ga", 0.3333, 0.1667, 0.1066], ["Ga", 0.5, 0.5, 0.1066], ["Ga", 0.6667, 0.8333, 0.1066], ["Ga", 0.5, 0.0, 0.1066], ["Ga", 0.6667, 0.3333, 0.1066], ["Ga", 0.8333, 0.6667, 0.1066], ["Ga", 0.8333, 0.1667, 0.1066], ["N", 0.1667, 0.6667, 0.1198], ["N", 0.3333, 1.0, 0.1198], ["N", 0.1667, 0.1667, 0.1198], ["N", 0.3333, 0.5, 0.1198], ["N", 0.5, 0.8333, 0.1198], ["N", 0.5, 0.3333, 0.1198], ["N", 0.6667, 0.6667, 0.1198], ["N", 0.8333, 1.0, 0.1198], ["N", 0.6667, 0.1667, 0.1198], ["N", 0.8333, 0.5, 0.1198], ["N", 0.0, 0.8333, 0.1198], ["N", 1.0, 0.3333, 0.1198], ["Ga", 0.1667, 0.6667, 0.1599], ["Ga", 0.3333, 1.0, 0.1599], ["Ga", 0.1667, 0.1667, 0.1599], ["Ga", 0.3333, 0.5, 0.1599], ["Ga", 0.5, 0.8333, 0.1599], ["Ga", 0.5, 0.3333, 0.1599], ["Ga", 0.6667, 0.6667, 0.1599], ["Ga", 0.8333, 1.0, 0.1599], ["Ga", 0.6667, 0.1667, 0.1599], ["Ga", 0.8333, 0.5, 0.1599], ["Ga", 0.0, 0.8333, 0.1599], ["Ga", 1.0, 0.3333, 0.1599], ["N", 0.0, 0.5, 0.1731], ["N", 0.1667, 0.8333, 0.1731], ["N", 0.0, 0.0, 0.1731], ["N", 0.1667, 0.3333, 0.1731], ["N", 0.3333, 0.6667, 0.1731], ["N", 0.3333, 0.1667, 0.1731], ["N", 0.5, 0.5, 0.1731], ["N", 0.6667, 0.8333, 0.1731], ["N", 0.5, 0.0, 0.1731], ["N", 0.6667, 0.3333, 0.1731], ["N", 0.8333, 0.6667, 0.1731], ["N", 0.8333, 0.1667, 0.1731], ["Ga", 0.0, 0.5, 0.2132], ["Ga", 0.1667, 0.8333, 0.2132], ["Ga", 0.0, 0.0, 0.2132], ["Ga", 0.1667, 0.3333, 0.2132], ["Ga", 0.3333, 0.6667, 0.2132], ["Ga", 0.3333, 0.1667, 0.2132], ["Ga", 0.5, 0.5, 0.2132], ["Ga", 0.6667, 0.8333, 0.2132], ["Ga", 0.5, 0.0, 0.2132], ["Ga", 0.6667, 0.3333, 0.2132], ["Ga", 0.8333, 0.6667, 0.2132], ["Ga", 0.8333, 0.1667, 0.2132], ["N", 0.1667, 0.6667, 0.2264], ["N", 0.3333, 1.0, 0.2264], ["N", 0.1667, 0.1667, 0.2264], ["N", 0.3333, 0.5, 0.2264], ["N", 0.5, 0.8333, 0.2264], ["N", 0.5, 0.3333, 0.2264], ["N", 0.6667, 0.6667, 0.2264], ["N", 0.8333, 1.0, 0.2264], ["N", 0.6667, 0.1667, 0.2264], ["N", 0.8333, 0.5, 0.2264], ["N", 0.0, 0.8333, 0.2264], ["N", 1.0, 0.3333, 0.2264], ["H", 0.3333, 1.0, 0.2473], ["H", 0.1667, 0.1667, 0.2473], ["H", 0.3333, 0.5, 0.2473], ["H", 0.5, 0.8333, 0.2473], ["H", 0.6667, 0.6667, 0.2473], ["H", 0.6667, 0.1667, 0.2473], ["H", 0.8333, 0.5, 0.2473], ["H", 0.0, 0.8333, 0.2473], ["H", 1.0, 0.3333, 0.2473], ["O", 0.5244, 0.834, 0.653], ["Zn", 0.6465, 0.0188, 0.6382], ["O", 0.2843, 0.7175, 0.915], ["O", 0.5906, 0.8694, 0.857], ["Zn", 0.995, 0.176, 0.6299], ["Zn", 0.473, 0.8505, 0.934], ["Zn", 0.6945, 0.5798, 0.7446], ["O", 0.796, 0.3437, 0.9185], ["O", 0.9915, 0.3401, 0.716], ["Al", 0.8896, 0.4187, 0.7225], ["O", 0.2498, 0.3645, 0.6966], ["O", 0.1558, 0.3037, 0.9638], ["O", 0.8172, 0.8869, 0.676], ["Zn", 0.6486, 0.0412, 0.7642], ["O", 0.6573, 0.3651, 0.6124], ["O", 0.6493, 0.6484, 0.6527], ["Zn", 0.1709, 0.8905, 0.6817], ["O", 0.1986, 0.8429, 0.7804], ["Zn", 0.5066, 0.5858, 0.7923], ["O", 0.4766, 0.0505, 0.7585], ["Zn", 0.8788, 0.1867, 0.8012], ["O", 0.7318, 0.1683, 0.8688], ["Zn", 0.1344, 0.3826, 0.8585], ["Zn", 0.5131, 0.3235, 0.796], ["O", 0.1747, 0.3643, 0.7579], ["Zn", 0.6513, 0.6716, 0.9358], ["O", 0.3234, 0.5885, 0.8638], ["Zn", 0.395, 0.3874, 0.8436], ["Zn", 0.1908, 0.5128, 0.6301], ["Zn", 0.6296, 0.3124, 0.6807], ["Zn", 0.8311, 0.8334, 0.635], ["O", 0.6679, 0.8188, 0.6126], ["Al", 0.0753, 0.3236, 0.6868], ["O", 0.9973, 0.4315, 0.8719], ["O", 0.5181, 0.6656, 0.7022], ["Al", 0.7142, 0.0039, 0.8781], ["Al", 0.8647, 0.2931, 0.891], ["O", 0.9272, 0.0281, 0.7957], ["O", 0.8501, 0.6468, 0.9633], ["Zn", 0.3617, 0.3593, 0.6336], ["O", 0.3291, 0.9925, 0.6562], ["O", 0.9925, 0.5217, 0.6149], ["O", 0.6786, 0.3511, 0.9619], ["O", 0.7581, 0.6453, 0.7059], ["O", 0.0662, 0.4325, 0.6619], ["Al", 0.2839, 0.2993, 0.9003], ["O", 0.5227, 0.6814, 0.907], ["O", 0.2412, 0.5988, 0.7019], ["O", 0.4491, 0.3254, 0.9071], ["Zn", 0.2693, 0.7007, 0.8422], ["O", 0.0477, 0.2654, 0.8254], ["Zn", 0.5117, 0.3472, 0.9446], ["O", 0.401, 0.8417, 0.816], ["Zn", 0.003, 0.9015, 0.7355], ["O", 0.7095, 0.3302, 0.7164], ["O", 0.6589, 0.8265, 0.961], ["O", 0.9767, 0.1683, 0.6696], ["Zn", 0.9811, 0.8257, 0.9459], ["O", 0.6698, 0.8905, 0.7519], ["Zn", 0.3596, 0.8417, 0.6403], ["Zn", 0.5571, 0.6856, 0.8654], ["O", 0.7147, 0.5499, 0.9198], ["Zn", 0.9959, 0.3134, 0.9437], ["Zn", 0.1709, 0.0097, 0.6331], ["Al", 0.1538, 0.6645, 0.9439], ["O", 0.4558, 0.284, 0.6608], ["O", 0.825, 0.1735, 0.616], ["Al", 0.4648, 0.1443, 0.638], ["O", 0.1394, 0.8381, 0.6117], ["Zn", 0.3072, 0.212, 0.6897], ["Zn", 0.3854, 0.9999, 0.7979], ["O", 0.6511, 0.4045, 0.7679], ["O", 0.5202, 0.0086, 0.9588], ["Zn", 0.0488, 0.6336, 0.8848], ["Zn", 0.9814, 0.1999, 0.7447], ["Al", 0.3573, 0.5482, 0.6878], ["O", 0.1443, 0.8603, 0.7212], ["Zn", 0.2637, 0.7066, 0.7881], ["Zn", 0.8142, 0.3839, 0.7777], ["O", 0.8395, 0.6624, 0.6136], ["O", 0.3539, 0.6738, 0.6124], ["Al", 0.6784, 0.7238, 0.686], ["Zn", 0.1855, 0.3792, 0.7979], ["Zn", 0.34, 0.3711, 0.7414], ["Zn", 0.5443, 0.2368, 0.7408], ["O", 0.3844, 0.3968, 0.8043], ["O", 0.6736, 0.0516, 0.8088], ["Al", 0.6762, 0.5239, 0.6303], ["Zn", 0.9845, 0.0579, 0.9002], ["O", 0.1655, 0.1446, 0.917], ["Zn", 0.6074, 0.4761, 0.8889], ["Al", 0.5757, 0.8804, 0.8211], ["Zn", 0.9564, 0.0585, 0.8334], ["Al", 0.7742, 0.973, 0.9404], ["O", 0.5067, 0.5541, 0.7535], ["O", 0.1666, 0.7047, 0.6536], ["O", 0.8724, 0.0063, 0.8679], ["O", 0.1345, 0.0497, 0.6742], ["O", 0.8687, 0.8992, 0.9251], ["Zn", 0.1734, 0.5277, 0.7405], ["Zn", 0.506, 0.7298, 0.7395], ["Al", 0.1125, 0.5866, 0.6801], ["O", 0.5757, 0.5297, 0.8547], ["Zn", 0.3232, 0.4919, 0.9515], ["O", 0.7621, 0.4822, 0.6584], ["Zn", 0.7837, 0.8636, 0.779], ["O", 0.1735, 0.3327, 0.6149], ["Zn", 0.6622, 0.1965, 0.8328], ["O", 0.3278, 0.7158, 0.7512], ["O", 0.8284, 0.134, 0.9609], ["Al", 0.9729, 0.0287, 0.6866], ["O", 0.6657, 0.9823, 0.9139], ["O", 0.3706, 0.5351, 0.6525], ["O", 0.5209, 0.5153, 0.6123], ["O", 0.635, 0.1834, 0.6538], ["O", 0.0119, 0.4892, 0.9604], ["O", 0.9694, 0.5211, 0.7532], ["O", 0.387, 0.2435, 0.7261], ["O", 0.341, 0.1965, 0.964], ["O", 0.8327, 0.219, 0.7635], ["Zn", 0.6744, 0.1803, 0.9429], ["Al", 0.0201, 0.6885, 0.6304], ["Zn", 0.993, 0.5015, 0.8318], ["O", 0.174, 0.5447, 0.8105], ["O", 0.0035, 0.6323, 0.9211], ["O", 0.1517, 0.8057, 0.9613], ["O", 0.9637, 0.5596, 0.6983], ["Zn", 0.0201, 0.7114, 0.765], ["O", 0.0922, 0.688, 0.8489], ["Al", 0.5144, 0.6876, 0.6332], ["O", 0.8689, 0.7526, 0.7602], ["O", 0.9917, 0.057, 0.7227], ["Al", 0.8596, 0.6171, 0.682], ["O", 0.3017, 0.6505, 0.963], ["O", 0.9954, 0.0034, 0.6162], ["Al", 0.1756, 0.1562, 0.9524], ["O", 0.4896, 0.0213, 0.6136], ["O", 0.2386, 0.286, 0.8658], ["Zn", 0.8026, 0.3374, 0.6322], ["O", 0.6185, 0.7607, 0.8067], ["O", 0.4847, 0.1733, 0.8183], ["O", 0.2627, 0.4399, 0.9137], ["Zn", 0.3021, 0.8885, 0.7435], ["Al", 0.3431, 0.61, 0.8997], ["O", 0.9711, 0.7555, 0.6604], ["O", 0.4996, 0.5089, 0.962], ["O", 0.9484, 0.2165, 0.909], ["O", 0.3399, 0.1731, 0.6146], ["O", 0.828, 0.3577, 0.8158], ["Al", 0.8306, 0.5066, 0.938], ["O", 0.0424, 0.0043, 0.9666]]}, "definitions": "The barrier for holes is the channel's valence edge less the insulator's, and that for electrons is the insulator's conduction edge less the channel's. By our own rule, the glass's valence edge passes over one filled level for every 20 anions, which in oxides usually puts it 0.2 to 0.7 eV under the highest, and with nitrogen can put it further. Its conduction edge passes over up to as many empty levels that are spread over fewer than ten atoms.", "run_times": ["r²SCAN and HSE06 on the channel's crystal (4 atoms): 11 s on 16 vCPUs (Intel Xeon).", "melt, quench and vibrations of the glass with PET-MAD, 6 runs (129 atoms): 1,602 to 2,040 s each on 4 vCPUs (AMD EPYC, Intel Xeon).", "r²SCAN relaxation of the glass in the DFT code, 6 runs (129 atoms): 251 to 1,633 s each on 16 vCPUs (Intel Xeon).", "levels of the glass in the DFT code, once with HSE06 and twice with dielectric-dependent PBE0, 6 runs (129 atoms): 436 to 1,385 s each on 16 vCPUs (Intel Xeon).", "melt and quench of the insulator on the channel with PET-MAD, 10 runs (319 atoms): 819 to 1,285 s each on 16 vCPUs (AMD EPYC, Intel Xeon).", "r²SCAN relaxation of the stack in the DFT code, 10 runs (409 atoms): 409 to 1,229 s each on 16 vCPUs (Intel Xeon)."]}